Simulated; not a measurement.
{"formula": "Ca2Ni3GaGe4", "space_group": "P-4m2", "property": "Bader charges", "method": {"name": "r²SCAN, with Bader's analysis of the density", "program": "our DFT code", "known_error": "In our tests on over 100 crystals, our DFT code's and VASP's mean charges of an element differed by 0.01 e in the median, and by about 0.3 e at most, in perchlorates, where our DFT code's match a calculation with all the electrons."}, "notes": ["Sites are numbered by element in the order of the structure's list, and are given only where an element's atoms differ by 0.05 e or more.", "A Bader charge is not an oxidation state: in a salt it's usually smaller, and in an alloy it also counts how the atoms share the space.", "Our own script averages the atoms' charges, and gives any maximum of the density on a bond between two like atoms of a non-metal or metalloid to those atoms.", "Electrons between the atoms, as in an electride, count as an atom's unless the density has a maximum there."], "values": {"mean_charges_e": {"Ca": 1.39, "Ni": -0.44, "Ga": 0.15, "Ge": -0.4}, "charges_of_unlike_sites_e": {"Ni1": -0.27, "Ni2": -0.53, "Ge1": -0.16, "Ge2": -0.16, "Ge3": -0.64}, "mean_basin_volumes_Å3": {"Ca": 13.1, "Ni": 15.5, "Ga": 16.4, "Ge": 19.5}}, "structure": {"cell": {"a": 4.068, "c": 10.109}, "sites": [["Ca", "2g", 0, 0.5, 0.2574], ["Ni", "1a", 0, 0, 0], ["Ni", "2g", 0, 0.5, 0.6212], ["Ga", "1b", 0.5, 0.5, 0], ["Ge", "1c", 0.5, 0.5, 0.5], ["Ge", "1d", 0, 0, 0.5], ["Ge", "2g", 0, 0.5, 0.8532]], "relaxed_in": "r²SCAN", "starting_structure": "a calculated one from the Alexandria database"}, "ground_state": {"method": "r²SCAN", "program": "our DFT code", "energy_above_hull_meV_per_atom": 36, "magnetic_order": "none"}, "run_times": {"this_property": ["Our DFT code, r²SCAN single point with Bader charges (10 atoms, 576 k-points): 58 s on 4 vCPUs (AMD EPYC)."]}}